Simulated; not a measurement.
{"formula": "Cs2RhO3", "space_group": "Cmcm", "property": "Bader charges", "method": {"name": "r²SCAN+rVV10, with Bader's analysis of the density", "program": "our DFT code", "known_error": "In our tests on over 100 crystals, our DFT code's and VASP's mean charges of an element differed by 0.01 e in the median, and by about 0.3 e at most, in perchlorates, where our DFT code's match a calculation with all the electrons."}, "notes": ["Sites are numbered by element in the order of the structure's list, and are given only where an element's atoms differ by 0.05 e or more.", "A Bader charge is not an oxidation state: in a salt it's usually smaller, and in an alloy it also counts how the atoms share the space.", "Our own script averages the atoms' charges, and gives any maximum of the density on a bond between two like atoms of a non-metal or metalloid to those atoms.", "The remaining notes are on the crystal's structure and ground state.", "Without a U, the gap in r²SCAN+rVV10 of a compound with moments on an open d shell can be several times too narrow.", "r²SCAN+rVV10 can choose the wrong magnetic order, or give one to a crystal that really has none."], "caution": "The crystal's structure or ground state is in some doubt; see the notes after the results.", "structure": {"cell": {"a": 6.651, "b": 11.852, "c": 8.138}, "sites": [["Cs", "4a", 0, 0, 0], ["Cs", "4c", 0, 0.3266, 0.25], ["Rh", "4c", 0, 0.6674, 0.25], ["O", "4c", 0, 0.8198, 0.25], ["O", "8g", 0.2402, 0.6052, 0.25]], "relaxed_in": "r²SCAN+rVV10", "starting_structure": "a calculated one from the Alexandria database"}, "values": {"mean_charges_e": {"Cs": 0.87, "Rh": 1.16, "O": -0.97}, "charges_of_unlike_sites_e": {"O1": -1.01, "O2": -0.95}, "mean_basin_volumes_Å3": {"Cs": 38.5, "Rh": 24.9, "O": 19.2}}, "ground_state": {"method": "r²SCAN+rVV10", "program": "our DFT code", "energy_above_hull_meV_per_atom": 120, "magnetic_order": "antiferromagnetic", "kind_of_order_is_decided_in_this_method": false}, "notes_on_the_results": {"notes": ["The remaining notes are on the crystal's structure and ground state.", "The crystal's relaxation began in space group P6_3/mmc with 12 atoms in the primitive cell, and didn't keep that symmetry.", "Learned potentials relaxed some other structures of this formula and put them higher, and DFT didn't calculate them, so one may still be lower.", "Against the structure on which the magnetic orders were first compared, the lowest one's relaxation strains the crystal by up to 2.0% and shifts atoms by up to 0.19 Å.", "The ground state leaves out spin–orbit coupling, which is strong on Rh, and can change or remove the moments, and with them the order and any gap."]}, "run_times": {"this_property": ["Our DFT code, r²SCAN+rVV10 single point with Bader charges (24 atoms, 72 k-points, spin-polarised): 2.0 min on 16 vCPUs (Intel Xeon)."]}}